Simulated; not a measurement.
{"formula": "LiTlPb2Cl6", "space_group": "R3", "property": "Bader charges", "method": {"name": "r²SCAN+rVV10, with Bader's analysis of the density", "program": "our DFT code", "known_error": "In our tests on over 100 crystals, our DFT code's and VASP's mean charges of an element differed by 0.01 e in the median, and by about 0.3 e at most, in perchlorates, where our DFT code's match a calculation with all the electrons."}, "notes": ["A Bader charge is not an oxidation state: in a salt it's usually smaller, and in an alloy it also counts how the atoms share the space.", "Our own script averages the atoms' charges, and gives any maximum of the density on a bond between two like atoms of a non-metal or metalloid to those atoms.", "The values leave out spin–orbit coupling.", "The remaining notes are on the crystal's structure and ground state.", "Without spin–orbit coupling, the gap in r²SCAN+rVV10 of a halide of Tl or Pb is typically about 10% too narrow.", "With spin–orbit coupling a gap in r²SCAN+rVV10 is usually too narrow, so it needn't be nearer the real one than the gap without."], "structure": {"cell": {"a": 7.248, "c": 19.211}, "sites": [["Li", "3a", 0, 0, 0], ["Tl", "3a", 0, 0, 0.4809], ["Pb", "3a", 0, 0, 0.1998], ["Pb", "3a", 0, 0, 0.6842], ["Cl", "9b", 0.0342, 0.3479, 0.5983], ["Cl", "9b", 0.0779, 0.7072, 0.7586]], "relaxed_in": "r²SCAN+rVV10", "starting_structure": "a calculated one from the Alexandria database"}, "values": {"mean_charges_e": {"Li": 0.92, "Tl": 0.74, "Pb": 1.34, "Cl": -0.72}, "mean_basin_volumes_Å3": {"Li": 4.0, "Tl": 31.9, "Pb": 24.6, "Cl": 33.7}}, "ground_state": {"method": "r²SCAN+rVV10", "program": "our DFT code", "energy_above_hull_meV_per_atom": 90, "magnetic_order": "none"}, "run_times": {"this_property": ["Our DFT code, r²SCAN+rVV10 single point with Bader charges (10 atoms, 5×5×5 k-mesh): 38 s on 4 vCPUs (Intel Xeon)."]}}